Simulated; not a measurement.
{"formula": "AgMgGaSe3", "space_group": "Cm", "property": "point defect", "of": {"defect": "Ga vacancy"}, "method": {"name": "HSE06 supercell at one k-point, with the atoms held where r²SCAN+rVV10 left them after a search in PBEsol, and corrected for its size", "program": "VASP 6.6.1, with our DFT code for the band gap and the permittivities, and pydefect 0.10.1 for the correction", "known_error": "This sort of defect wasn't checked systematically, but donors' levels deeper than 0.1 eV were 0.3 eV from measured ones on average, and anion vacancies' 0.5 eV; it binds localised holes less deeply than our study in r²SCAN, by up to 2 eV in the widest gaps."}, "notes": ["Charges from +1 to −3 were calculated, in a supercell of 48 atoms whose images lie 10.1 Å apart. There, at one mean-value k-point, away from Γ, VASP relaxed 33 defect structures with PBEsol, and then, with r²SCAN+rVV10, the best at each charge that the defect held. A relaxation stops, often at its first step in the second functional, once it is predicted to gain under 4 meV more in the first or 8 meV in the second, and that gain is counted. One that runs out of steps may have up to 50 meV left. The size correction (after Kumagai and Oba) uses a static permittivity of 8.3 to 9.9 by axis.", "VASP then ran HSE06 on six of the defect's structures and on the perfect cell, with the atoms held. Those are the states that were stable in r²SCAN or might become so, and the hybrid hasn't tested any other charge. The valence-band top is the perfect cell's highest level, moved by r²SCAN's step from its k-point to the true top, and the gap of 1.3 eV is HSE06's by our DFT code.", "Only the nearest neighbours are listed, so longer bonds may be left out.", "The remaining notes are on the crystal's structure and ground state.", "r²SCAN+rVV10 puts Cu's and Ag's filled d levels too high, so such a compound's gap is typically 0.6 to 1.1 eV too narrow, and can close."], "caution": "Some of these results are doubtful; see the notes after them.", "values": {"host_band_gap_eV": 1.3, "stable_charges": null, "transition_levels": [{"charges": "+1/-1", "above_valence_band_eV": null, "below_conduction_band_eV": null}, {"charges": "-1/-2", "above_valence_band_eV": 0.98, "below_conduction_band_eV": 0.32}]}, "structure": {"cell": {"a": 13.7, "b": 4.051, "c": 6.013, "beta": 115.65}, "sites": [["Ag", "2a", 0, 0, 0], ["Mg", "2a", 0.3271, 0, 0.3167], ["Ga", "2a", 0.6588, 0, 0.6695], ["Se", "2a", 0.1665, 0, 0.4377], ["Se", "2a", 0.4977, 0, 0.7179], ["Se", "2a", 0.8182, 0, 0.0538]], "relaxed_in": "r²SCAN+rVV10", "starting_structure": "a calculated one, made by putting other elements into a structure from the Materials Project or the Crystallography Open Database and relaxing it with the learned potential PET-OMat"}, "ground_state": {"method": "r²SCAN+rVV10", "program": "our DFT code", "energy_above_hull_meV_per_atom": 37, "magnetic_order": "none"}, "notes_on_the_results": {"notes": ["A hybrid can put a charge's structures and spins in another order than r²SCAN+rVV10 does, and tends to favour bonds between anions. So any other one that r²SCAN+rVV10 had relaxed was to be repeated too, if by r²SCAN+rVV10's differences of energy it would come within 0.2 eV of being stable in HSE06, or within 0.8 eV where it has more such bonds than r²SCAN+rVV10's choice. That added three runs, at a charge of +1, 0 and −1. For the charge of 0, a state with one more such bond and one unpaired electron lies 0.39 eV below the first one that HSE06 ran, and takes its place. r²SCAN+rVV10 had put it about as low as its own choice.", "The level (−1/−2) lies 0.98 eV above the valence-band top and 0.32 eV below the conduction-band bottom.", "At a charge of −2, with one unpaired electron and 45% of the atoms' spin on one Se, its 4 nearest Se (at first 2.35 to 2.49 Å away) move by up to 0.4 Å inwards. At a charge of −1, one Se atom nearby moves 1.0 Å towards the site, and then has 1 Se at 2.44 Å and 2 Mg at 2.60 Å, while one other Se atom moves 0.7 Å. At a charge of +1, one Se atom nearby moves 2.2 Å, into the empty site, and then has 2 Se at 2.42 Å.", "At a charge of +1 and −1 at least one starting structure didn't settle, or rearranged the whole cell, and is left out. At a charge of −1 or above, the vacancy's holes can bond the anions around it in many ways. So further starting structures brought those anions together, or moved one towards the empty site. The most promising new structures, if any, were also relaxed in r²SCAN+rVV10, and count where it finds them clearly lower. A still lower one isn't ruled out.", "The study in r²SCAN has these doubts, which the hybrid hasn't tested. With the Fermi level at the conduction-band bottom, Mg on Ga's site and a distant vacancy of Mg together cost 1.6 eV less, so there this vacancy may turn into such a pair.", "Separate calculations, on this crystal or similar ones, suggest that, at a charge of −1, −2 or −3, the vacancy may have a lower structure than this search found, in which an atom of another element has left its own site for the empty one. So the values that this is estimated to change most aren't given, and others may be off by some tenths of an eV. The other values and notes are for the structures that were found, which may persist behind a barrier that wasn't calculated."]}, "run_times": {"this_property": ["Our DFT code, r²SCAN single point, 2 runs (6 atoms): 11 s (64 k-points) and 38 s (243 k-points) on 4 vCPUs (Intel Xeon).", "Our DFT code, r²SCAN single point with band energies, 3 runs (6 atoms): from 9 s (135 k-points, bands at 4 k-points) to 66 s (144 k-points, bands at 283 k-points) on 4 vCPUs, summing to 85 s.", "Our DFT code, HSE06 single point with band energies (6 atoms, 135 k-points, bands at 2 k-points): 62 s on 16 vCPUs (AMD EPYC).", "Our DFT code, r²SCAN DFPT Γ-point phonons, permittivity and Born charges with their ground state (6 atoms, 144 k-points, further k-points of its own for the field's response): 1.7 min on 4 vCPUs (AMD EPYC 9R45).", "pydefect, finite-size charge corrections, 50 runs: 2 to 5 s each on 4 vCPUs, summing to 2.1 min.", "Its runs, timed or not, include those on the perfect crystal, and the semilocal search for the defect's structures."]}}